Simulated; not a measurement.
{"formula": "Cu5Si", "space_group": "Cm", "property": "relaxed structure and formation energy", "method": {"name": "r²SCAN", "program": "dft", "known_error": "On alloys and other crystals with few anions or none in our tests, it missed measured formation enthalpies by 0.05 eV per atom and volumes by 1.5% on average. Its competing phases and elements may have used one too. Put on one zero, their energies agreed within 0.13 meV per atom in nine of ten, but about one magnetic run in fifty ended in another state."}, "notes": ["A learned potential took the relaxation's first steps, and DFT finished it. No distortion of lower symmetry was looked for, except any that an order of spins or orbitals brings, so the crystal may be unstable against one.", "The hull is built from a list of measured and predicted phases of these elements, in the same method. Most of those were relaxed by a learned potential and then loosely by DFT, which in a few left the potential's cell as it was.", "In our tests the cohesive energies of 22 transition metals missed by 0.4 eV per atom on average, and a compound carries its elements' errors in proportion.", "The states at the Fermi level are averaged over about 0.1 eV.", "A label such as Cu1 counts that element's sites, in the structure's order.", "The formation energy is relative to fcc Cu and diamond Si."], "caution": "Some of these results are doubtful; see the notes after them.", "values": {"formation_energy_eV_per_atom": -0.015, "energy_above_hull_meV_per_atom": 53, "cohesive_energy_eV_per_atom": 4.04, "band_gap_eV": 0.0, "states_at_fermi_level_per_eV_per_atom": 0.3, "unenhanced_sommerfeld_coefficient_mJ_per_K2_per_mol_of_atoms": 0.7, "density_g_per_cm3": 8.26, "volume_Å3_per_atom": 11.59, "magnetic_order": "none", "dimensions_of_bonding": 3, "is_polar": true, "nearest_neighbours_Å": {"Cu–Si": 2.47, "Cu–Cu": 2.51}, "neighbours": {"Cu1": "3 Si (2 at 2.49 and 1 at 2.60 Å) and 9 Cu (3 at 2.51, 4 at 2.53 and 2 at 2.61 Å) [anticuboctahedron]", "Cu2": "10 Cu at 2.51 to 2.61 Å and 2 Si at 2.53 Å [anticuboctahedron]", "Cu3": "2 Si at 2.47 Å and 10 Cu at 2.52 to 2.62 Å [anticuboctahedron]", "Cu4": "2 Si at 2.50 Å and 10 Cu at 2.52 to 2.62 Å [anticuboctahedron]", "Cu5": "11 Cu at 2.51 to 2.61 Å and 1 Si at 2.52 Å [anticuboctahedron]", "Si": "10 Cu at 2.47 to 2.60 Å and 2 Si at 2.61 Å [anticuboctahedron]"}, "lowest_mixture_of_other_formulas": [{"formula": "Cu4Si", "space_group": "P2_13", "share_of_atoms": 0.833, "formation_energy_eV_per_atom": -0.081, "structure_is_from": "our own calculations"}, {"formula": "Cu", "share_of_atoms": 0.167}], "energy_above_that_mixture_meV_per_atom": 53}, "measured": ["Measured on Cu5Si (γ, β-Mn type, P4132): density 7.94 g/cm³.", "Measured on Cu5Si (cubic, P4332): density 7.9 g/cm³."], "structure": {"cell": {"a": 9.313, "b": 2.614, "c": 5.94, "beta": 105.9}, "sites": [["Cu", "2a", 0, 0, 0], ["Cu", "2a", 0.0445, 0, 0.6016], ["Cu", "2a", 0.3243, 0, 0.6729], ["Cu", "2a", 0.3793, 0, 0.2636], ["Cu", "2a", 0.6641, 0, 0.3322], ["Si", "2a", 0.7127, 0, 0.9354]], "relaxed_in": "r²SCAN", "before_relaxation": {"source": "a calculated one from the Alexandria database", "space_group": "Cm", "cell": {"a": 9.535, "b": 2.591, "c": 6.08, "beta": 105.93}, "sites": [["Cu", "2a", 0, 0, 0], ["Cu", "2a", 0.0475, 0, 0.6079], ["Cu", "2a", 0.3246, 0, 0.6737], ["Cu", "2a", 0.382, 0, 0.2699], ["Cu", "2a", 0.6637, 0, 0.3332], ["Si", "2a", 0.7158, 0, 0.9429]]}}, "notes_on_the_results": {"notes": ["Another structure of this formula, one from Alexandria in space group P-62m, lies 38 meV per atom below the crystal. That structure has a formation energy of −0.053 eV per atom and 11.5 Å³ per atom, and is listed with 6 atoms in its primitive cell. On its own mesh of k-points, that structure's gap is zero in r²SCAN.", "No lower state came from starting with parallel spins."]}, "run_times": {"relaxation_and_ground_state": ["The learned potential PET-MAD, first guess at the structure, which DFT may not use (6 atoms): 13 s on 4 vCPUs (AMD EPYC).", "r²SCAN single point, 4 runs (6 atoms): from 11 s (120 k-points, spin-polarised) to 21 s (480 k-points, spin-polarised, light settings) on 4 vCPUs (AMD EPYC), summing to 64 s.", "r²SCAN single point (6 atoms, 1,536 k-points): 13 s on 16 vCPUs (AMD EPYC).", "r²SCAN relaxation (6 atoms, 576 k-points, 6 steps): 13 s on 16 vCPUs (AMD EPYC).", "r²SCAN single point with band energies (6 atoms, 768 k-points, bands at 873 k-points): 23 s on 16 vCPUs (AMD EPYC).", "Together these used 18 vCPU-minutes."]}}